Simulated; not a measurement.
{"formula": "Li2AgSbBr6", "space_group": "R3", "property": "Bader charges", "method": {"name": "r²SCAN+rVV10, with Bader's analysis of the density", "program": "our DFT code", "known_error": "In our tests on over 100 crystals, our DFT code's and VASP's mean charges of an element differed by 0.01 e in the median, and by about 0.3 e at most, in perchlorates, where our DFT code's match a calculation with all the electrons."}, "notes": ["A Bader charge is not an oxidation state: in a salt it's usually smaller, and in an alloy it also counts how the atoms share the space.", "Our own script averages the atoms' charges, and gives any maximum of the density on a bond between two like atoms of a non-metal or metalloid to those atoms.", "The values leave out spin–orbit coupling.", "The remaining notes are on the crystal's structure and ground state.", "r²SCAN+rVV10 puts Cu's and Ag's filled d levels too high, so such a compound's gap is typically 1 to 2 eV too narrow, and can close."], "values": {"mean_charges_e": {"Li": 0.91, "Ag": 0.55, "Sb": 1.42, "Br": -0.63}, "mean_basin_volumes_Å3": {"Li": 3.9, "Ag": 20.4, "Sb": 20.7, "Br": 35.6}}, "structure": {"cell": {"a": 6.923, "c": 19.027}, "sites": [["Li", "3a", 0, 0, 0], ["Li", "3a", 0, 0, 0.4866], ["Ag", "3a", 0, 0, 0.19], ["Sb", "3a", 0, 0, 0.6776], ["Br", "9b", 0.0133, 0.321, 0.0867], ["Br", "9b", 0.0063, 0.6403, 0.2524]], "relaxed_in": "r²SCAN+rVV10", "starting_structure": "a calculated one from the Alexandria database"}, "ground_state": {"method": "r²SCAN+rVV10", "program": "our DFT code", "energy_above_hull_meV_per_atom": 21, "magnetic_order": "none"}, "run_times": {"this_property": ["Our DFT code, r²SCAN+rVV10 single point with Bader charges (10 atoms, 196 k-points): 55 s on 4 vCPUs (Intel Xeon)."]}}